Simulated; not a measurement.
{"formula": "MgTiMoO6", "space_group": "P4_2nm", "property": "band gap", "method": {"name": "HSE06, without phonons or spin–orbit coupling, but for the values that name the coupling", "program": "dft", "known_error": "In our tests on 25 oxides of early transition metals to which it gave 2 to 4 eV, HSE06 missed the measured gap, mostly an edge of absorption, by 0.4 eV on average, and was usually too wide."}, "values": {"band_gap_eV": 2.6, "gap_type": "direct", "valence_top_at": "Γ", "conduction_bottom_at": "Γ", "least_direct_gap_eV": 2.6, "band_gap_with_spin_orbit_eV": 2.59}, "structure": {"cell": {"a": 4.651, "c": 8.913}, "sites": [["Mg", "2a", 0, 0, 0], ["Ti", "2a", 0, 0, 0.3303], ["Mo", "2a", 0, 0, 0.6665], ["O", "4c", 0.1876, 0.1876, 0.5017], ["O", "4c", 0.2017, 0.2017, 0.8175], ["O", "4c", 0.2065, 0.2065, 0.1747]], "relaxed_in": "r²SCAN", "starting_structure": "a calculated one from the Alexandria database"}, "ground_state": {"method": "r²SCAN", "program": "dft", "energy_above_hull_meV_per_atom": 78, "band_gap_eV": 1.68, "magnetic_order": "none"}, "notes_on_the_results": {"notes": ["The gap with spin–orbit coupling is HSE06's, less the 0.01 eV that the coupling takes from the gap in r²SCAN on this structure."]}, "run_times": {"this_property": ["HSE06 single point with band energies (18 atoms, 75 k-points, bands at 5 k-points): 26 s on 16 vCPUs (AMD EPYC).", "r²SCAN+SOC single point with band energies (18 atoms, 75 k-points, with a search for the band edges over many further k-points): 28 s on 16 vCPUs (AMD EPYC).", "Together these used 14 vCPU-minutes.", "Of these, the runs added for a study of the band edges with spin–orbit coupling (methods run: r²SCAN+SOC) used 7.5 vCPU-minutes.", "A calculation may also rest on runs that weren't added for it."]}}